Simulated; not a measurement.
{"formula": "Ni2IrGa", "space_group": "F-43m", "property": "relaxed structure and formation energy", "method": {"name": "r²SCAN", "program": "dft", "known_error": "On magnetic metals in our tests, it missed measured formation enthalpies by 0.08 eV per atom and volumes by 2% on average. Its competing phases and elements may have used any of our builds. Put on one zero, their energies agreed within 0.13 meV per atom in nine of ten, but about one magnetic run in fifty ended in another state."}, "notes": ["A learned potential took the relaxation's first steps, and DFT finished it. No distortion of lower symmetry was looked for, except any that an order of spins or orbitals brings, so the crystal may be unstable against one.", "The values with spin–orbit coupling rest on a further run, with no atom moved and the spins started along c. All the others leave it out.", "The hull is built from a list of measured and predicted phases of these elements, in the same method. Most of those were relaxed by a learned potential and then loosely by DFT, which in a few left the potential's cell as it was.", "In our tests the cohesive energies of 22 transition metals missed by 0.4 eV per atom on average, and a compound carries its elements' errors in proportion.", "The states at the Fermi level are averaged over about 0.1 eV.", "A label such as Ni1 counts that element's sites, in the structure's order.", "The formation energy is relative to ferromagnetic fcc Ni, fcc Ir and α-Ga.", "r²SCAN can give a metal moments that are too large, or that the real one lacks, and can choose the wrong order."], "structure": {"cell": {"a": 5.821}, "sites": [["Ni", "4a", 0, 0, 0], ["Ni", "4c", 0.25, 0.25, 0.25], ["Ir", "4b", 0.5, 0.5, 0.5], ["Ga", "4d", 0.75, 0.75, 0.75]], "relaxed_in": "r²SCAN", "before_relaxation": {"source": "a calculated one from the Open Quantum Materials Database", "space_group": "F-43m", "cell": {"a": 5.875}, "sites": [["Ni", "4a", 0, 0, 0], ["Ni", "4c", 0.25, 0.25, 0.25], ["Ir", "4b", 0.5, 0.5, 0.5], ["Ga", "4d", 0.75, 0.75, 0.75]]}}, "values": {"formation_energy_eV_per_atom": -0.193, "energy_above_hull_meV_per_atom": 67, "cohesive_energy_eV_per_atom": 5.01, "band_gap_eV": 0.0, "states_at_fermi_level_per_eV_per_atom": 1.26, "unenhanced_sommerfeld_coefficient_mJ_per_K2_per_mol_of_atoms": 2.96, "density_g_per_cm3": 12.77, "volume_Å3_per_atom": 12.33, "magnetic_order": "ferromagnetic", "kind_of_order_is_decided_in_this_method": true, "net_moment_μB_per_formula_unit": 1.2, "formation_energy_with_spin_orbit_eV_per_atom": -0.189, "band_gap_with_spin_orbit_eV": 0.0, "states_at_fermi_level_with_spin_orbit_per_eV_per_atom": 1.22, "dimensions_of_bonding": 3, "is_polar": false, "nearest_neighbours_Å": {"Ni–Ga": 2.52, "Ni–Ir": 2.52, "Ni–Ni": 2.52}, "neighbours": {"Ni1": "4 Ni at 2.52 Å, 4 Ga at 2.52 Å and 6 Ir at 2.91 Å", "Ni2": "4 Ni at 2.52 Å, 4 Ir at 2.52 Å and 6 Ga at 2.91 Å", "Ir": "10 Ni (4 at 2.52 and 6 at 2.91 Å) and 4 Ga at 2.52 Å", "Ga": "10 Ni (4 at 2.52 and 6 at 2.91 Å) and 4 Ir at 2.52 Å"}, "lowest_mixture_of_other_formulas": [{"formula": "Ni3Ga", "space_group": "Pm-3m", "share_of_atoms": 0.643, "formation_energy_eV_per_atom": -0.278, "structure_is_from": "the Materials Project"}, {"formula": "NiIr6Ga5", "space_group": "Immm", "share_of_atoms": 0.214, "formation_energy_eV_per_atom": -0.382, "structure_is_from": "Alexandria"}, {"formula": "Ir", "share_of_atoms": 0.143}], "energy_above_that_mixture_meV_per_atom": 67}, "notes_on_the_results": {"notes": ["Another structure of this formula, one from Alexandria in space group P4/mmm, lies 45 meV per atom below the crystal. That structure has a formation energy of −0.238 eV per atom and 12.2 Å³ per atom, and is listed with 4 atoms in its primitive cell. On its own mesh of k-points, that structure's gap is zero in r²SCAN."]}, "run_times": {"relaxation_and_ground_state": ["The learned potential PET-OMat, first guess at the structure, which DFT may not use (4 atoms): 8 s on 4 vCPUs (AMD EPYC).", "r²SCAN single point, 12 runs: from 9 s (4 atoms, 6×6×6 k-mesh, spin-polarised) to 45 s (8 atoms, 512 k-points, spin-polarised, light settings) on 4 vCPUs (Intel Xeon), summing to 4.0 min.", "r²SCAN single point (8 atoms, 2,048 k-points, spin-polarised): 64 s on 16 vCPUs (Intel Xeon).", "r²SCAN relaxation (4 atoms, 9×9×9 k-mesh, spin-polarised, 5 steps): 13 s on 4 vCPUs (Intel Xeon).", "r²SCAN relaxation (4 atoms, 16×16×16 k-mesh, spin-polarised, 4 steps): 21 s on 16 vCPUs (Intel Xeon).", "r²SCAN single point with band energies (4 atoms, 16×16×16 k-mesh, bands at 145 k-points, spin-polarised): 26 s on 4 vCPUs (Intel Xeon).", "r²SCAN single point with density of states (4 atoms, 14×14×14 k-mesh, spin-polarised): 18 s on 4 vCPUs (Intel Xeon).", "r²SCAN+SOC single point with density of states (4 atoms, 14×14×14 k-mesh): 44 s on 16 vCPUs (Intel Xeon).", "Together these used 55 vCPU-minutes."]}}